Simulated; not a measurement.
{"formula": "MgB", "space_group": "Fmmm", "property": "optical response and colour of a metal", "method": {"name": "r²SCAN", "program": "dft", "known_error": "In our tests on 21 metals, its reflectance near 633 nm missed the measured one by 4 percentage points in the median, but by 19 to 28 in copper, TiN and AuAl₂, and in an earlier test by 38 in VN."}, "notes": ["The spectrum is that of independent particles, without local fields or spin–orbit coupling. The free electrons' damping isn't calculated, but taken as 0.1 eV. The transitions between bands are smeared by 0.1 eV, and their lifetimes, which would smooth peaks and dips, are left out.", "The lowest plasmon is taken as the first energy at which ε₁ rises through zero with an ε₂ under 2, or under 5 if that zero is sharp. The strongest peak of energy loss can lie far higher."], "caution": "The crystal's structure or ground state is in some doubt; see the notes after the results.", "structure": {"cell": {"a": 3.131, "b": 5.397, "c": 12.017}, "sites": [["Mg", "8i", 0, 0, 0.1377], ["B", "8h", 0, 0.3326, 0]], "relaxed_in": "r²SCAN", "starting_structure": "a calculated one from the Alexandria database"}, "values": {"unscreened_plasma_energy_of_free_electrons_eV": 5.5, "least_unscreened_plasma_energy_over_polarisations_eV": 4.53, "polarisation_of_plasmon_and_onset": "along a", "lowest_plasmon_eV": 4.12, "interband_onset_eV": null, "width_of_clear_window_above_plasmon_eV": 0.0, "reflectance_percent": {"450 nm": 66, "550 nm": 65, "633 nm": 68, "650 nm": 69}, "permittivity_at_633_nm": {"ε1": -11, "ε2": 6.9}, "interband_ε2": {"0.5 eV": 34, "0.75 eV": 36, "1 eV": 45, "1.25 eV": 37, "1.5 eV": 17, "2 eV": 6.1, "3 eV": 19, "5 eV": 1.7}, "plasmonic_quality_−ε1/ε2_at_633_nm": 1.7, "colour_CIELAB": {"L*": 85, "a*": 1, "b*": 0, "C*": 1}, "sunlight_absorbed_by_an_opaque_piece_percent": 29, "daylight_through_a_10_nm_film_percent": 41, "width_of_hyperbolic_range_eV": 1.03, "absorption_of_a_small_sphere_in_water_um2_per_um3": {"400 to 700 nm": 29, "700 to 1350 nm": 4.3}, "mean_interband_ε2_from_800_to_2500_nm": 35}, "ground_state": {"method": "r²SCAN", "program": "dft", "energy_above_hull_meV_per_atom": 18, "magnetic_order": "none"}, "notes_on_the_results": {"notes": ["A reflectance is a flat surface's at normal incidence, and the colour is that of its mirror reflection in daylight. They and ε are means over polarisations. The film is free-standing, and the sunlight is AM1.5G. The sphere is far smaller than the wavelength, and a value for a range is a mean over photon energy.", "The crystal is so anisotropic that the film is calculated from the whole tensor of ε, and not from its mean. The film's value is the daylight that passes through flat grains which are much wider than the wavelength, averaged over all their orientations, for unpolarised light that falls face on. A single crystal 10 nm thick would pass 33 to 48%, depending on its orientation. A film whose grains are far smaller than its thickness would pass 42%, by Bruggeman's effective medium. We haven't tested either model of the grains against a measured film, and grains of a size between them can give a value outside both.", "The free electrons' plasma energy is 5.50 eV (6.4 along a, 5.5 along b and 4.5 along c). The plasmon is given for light polarised along a, where the crystal conducts best. With the transitions between bands, the lowest plasmon lies at 4.12 eV, where that polarisation's ε₁ rises through zero and ε₂, with the free electrons' part, is 1.8. By axis, the lowest plasmons are: 4.12 eV along a, 4.51 eV along b and 6.43 eV (a zero at 1.90 eV is too damped) along c.", "Up to 8 eV, the mean ε₂ of the transitions between bands has local peaks of 46 at 1.0 eV, 19 at 3.0 eV and 11 at 6.9 eV. For light polarised along a, the ε₂ of the transitions between bands is already over 1 at 0.3 eV, the lowest energy that is looked at, so no onset is given. It is over 1 at the plasmon, so no clear window, in which it would stay under 1, opens there.", "At 633 nm, by axis, ε is −17 + 6.7i along a, −18 + 7.1i along b and 1.2 + 6.9i along c. Depending on the polarisation, it reflects 85% along a, 85% along b and 33% along c, a contrast of 52 points.", "Between 0.5 and 5 eV, a small sphere of it in water absorbs with its most prominent peak at 3.80 eV, where its cross-section for each volume is 98 μm² per μm³ and ε is −3.0 + 2.3i for the polarisation that absorbs most. The sphere's plasmon needs ε₁ near −3.5 and a small ε₂.", "From 4.86 eV to 5.89 eV the crystal is hyperbolic: ε₁ is negative for one polarisation and positive for another, and in both larger in size than ε₂. The loss matters least at 5.04 eV, where ε is 1.5 + 1.3i along a, 1.7 + 0.93i along b and −4.3 + 2.8i along c. Its lower end is set by the positive ε₁, and just beyond it ε is 1.0 + 1.1i along b. Its upper end is set by the negative ε₁, and just beyond it ε is −1.7 + 1.8i along c. The next widest such range is from 2.16 to 2.85 eV.", "The remaining notes are on the crystal's structure and ground state.", "Another structure of this formula, one from Alexandria in space group R-3m, lies 7 meV per atom below the crystal."]}, "run_times": {"this_property": ["r²SCAN single point with independent-particle optics (4 atoms, 1,176 k-points, 17 empty bands): 2.0 min on 4 vCPUs (AMD EPYC)."]}}